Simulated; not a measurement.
{"title": "HBr breaking the last Ge–Ge back bond of (*Ge)GeBr₃, on Ge(111), with one H on each top Ge atom (after 2 HBr)", "sort": "cleavage of the last back bond", "process": "chemical etching, by neutral molecules or atoms in a vacuum, with no ions, light or solvent", "equation": "(*Ge)GeBr₃ + HBr(g) → *GeH + GeBr₄(g)", "notation": "A star marks an atom that is bound to the rest of the solid, a dot a dangling bond, and (g) one molecule or atom in the gas.", "surface": "Ge(111), with one H on each top Ge atom. On the reacting Ge atom, Br took the place of H. The surface had already been through (*Ge)₃GeBr + HBr(g) → (*Ge)₂GeBr₂ + *GeH. Then came (*Ge)₂GeBr₂ + HBr(g) → (*Ge)GeBr₃ + *GeH. Each earlier step gave the lowest such product that a search found, whatever its barrier.", "molecules": ["HBr, hydrogen bromide"], "series": [{"series": "A molecule breaks one of a surface atom's bonds (the proton's relay: none; the surface: Ge(111), with one H on each top Ge atom; the site: 1; the bond: to *Ge (a back bond); the atom's end groups: Br₃; the atom's bonds to the solid: 1; the earlier steps: 2 × HBr)", "what_changes": "the etchant", "here": "HBr"}, {"series": "A molecule breaks one of a surface atom's bonds (the etchant: HBr; the proton's relay: none; the atom's end groups: Br₃; the atom's bonds to the solid: 1; the earlier steps: 2 × HBr; the kind of bond: one to the solid)", "what_changes": "the surface and its site", "here": "Ge(111), with one H on each top Ge atom; site 1; (*Ge)GeBr₃; bond to *Ge (a back bond)"}, {"series": "A molecule breaks one of a surface atom's bonds (the etchant: HBr; the proton's relay: none; the surface: Ge(111), with one H on each top Ge atom; the site: 1; the atom's end groups at first: Br; the kind of bond: one to the solid; the earlier steps' gas: HBr)", "what_changes": "the number of earlier steps on that atom", "here": "2, (*Ge)GeBr₃, bond to *Ge (a back bond)"}, {"series": "A molecule breaks one of a surface atom's bonds (the etchant: HX; the proton's relay: none; the surface: Ge(111), with one H on each top Ge atom; the site: 1; the bond: to *Ge (a back bond); the atom's end groups: X₃; the atom's bonds to the solid: 1; the earlier steps: 2 × HX)", "what_changes": "the halogen X", "here": "Br"}], "method": {"slab": "The slab was cut from the bulk crystal, with 3 bilayers and an H-capped back. The lowest bilayer and its H are held. For this record DFT relaxed all but the 27 held atoms of the slab's 76 (Ge₅₄H₁₉Br₃), in a periodic cell of 12.00 by 12.00 Å at 120° (1.25 nm²) that is 27.5 Å high. The cell's sides and the held atoms' places were set beforehand, with our DFT code, another plane-wave PAW code.", "dft": "Plane-wave PAW DFT in VASP 6.6.1, with a cutoff of 500 eV, a 2×2 mesh of k-points shifted from Γ by 0.5 and 0.5 of a step, Gaussian smearing of 0.01 eV and a dipole correction. Each gas is one molecule in a box, at the same cutoff. The PAW datasets are VASP's Br_GW, Ge_GW, Ge_d and H_GW, whose projectors are applied in real space on slabs. Of an element's two, the one with the d shell as valence is for its atoms in the bonds that the search named, those that leave, those bound to N, O or F before the step, and a gas's. Structures were converged on r²SCAN+rVV10's own forces, to 0.045 eV/Å unless a doubt says otherwise, by our optimiser, in which a learned potential only chooses the next point. Each energy is then a single point from a fresh start, with its total moment held at a whole number. Where a closed shell on a slab had orbitals that polarise easily, or a narrow gap, a start with opposed moments was tried too, and a triplet if that won, if the gap was narrow or, in r²SCAN+rVV10, if one atom had filled and empty levels close together. A molecule with a small gap was tried at other total moments. Other methods began from r²SCAN+rVV10's moments, and on a slab kept an open shell's total. The lowest state is given, and that search can miss a lower one. The values in HSE06-D3(BJ), rev-vdW-DF2 and RPBE are such single points on r²SCAN+rVV10's structures, and not those methods' own minima or saddles. RPBE has no dispersion term, so can put a state that dispersion binds, as it does a large adsorbed molecule, far too high. Short launches in RPBE start each run, seed its spins, and print the charges of r²SCAN+rVV10's orbitals, which they then hold still. Their energies and forces, of which VASP can warn, aren't used. HSE06's exact exchange is on VASP's coarser grid (PRECFOCK = Fast), which by an estimate puts about 1% of such cases off by 0.02 to 0.05 eV, or over 10% of a small value.", "search": "Paths were searched with the potential PET-MAD (PET-MAD-S 1.6, learned from r²SCAN without spin), with D3(BJ) added. From 1 choice of reacting atoms it relaxed 95 poses with the bonds half made, tried to climb from 1 of them to saddles, and drove the bonds from 26 other starts, and found 3 paths, repeats included. 3 of the lowest paths were then tried in DFT. The record gives one that runs downhill from the gas if there is one, and otherwise the lowest, preferring those without side reactions. Each saddle has a negative curvature in DFT, and was followed down on both sides. A lower path, or another reaction altogether, may exist. Any barrier between the gas and the path's start wasn't searched for in DFT. Beside those counts, a second search from 21 new starts, with another learned potential, offered DFT two further paths. The path that is given came from it. The lowest product was also sought by a second search, from new starts.", "clusters": "A value “on a cluster” is the slab's in HSE06-D3(BJ), plus the named method's less HSE06-D3(BJ)'s on H14Br4Ge7, which is cut from each structure around the reacting atoms, with H on its 11 cut bonds. A gas is its own cluster. Those runs are PySCF's, all-electron and scalar-relativistic (X2C), with density fitting and no counterpoise correction. The functionals are in x2c-TZVPPall with added diffuse functions, and the VV10 and rVV10 terms are evaluated on densities that were converged without them. Whatever the cluster leaves out, such as most of a molecule's binding by dispersion, stays the hybrid's. As a test of the cut, the change from r²SCAN+rVV10 to HSE06-D3(BJ) in the barrier differs by 0.02 eV between cluster and slab, or 1% of that value. In six steps of deposition, ωB97M-V's values on a cluster lay a mean 0.07 eV (6%) from its values on the whole slab in our DFT code, mostly binding more, and 0.19 eV (25%) for one adsorption.", "zero_point_terms": "They are harmonic, from the vibrations of 12 atoms at and around the reacting bonds, with all the others held. DFT's are from central differences of 0.03 Å, which soften the turning of an X–H, so that a free H₂'s or HF's reads up to about 200i cm⁻¹. "}, "known_errors": ["Where 17 saddles from the same search were set against experiments, mostly for small molecules on silicon and metals, r²SCAN+rVV10's energy from the gas was off by 0.38 eV on average (70% of their mean size), and too low in 16. Against seven measured activation energies of eliminations from silanes, halodisilanes and germanes in the gas, r²SCAN+rVV10 with zero-point terms was off by 0.18 eV on average (8%), and missed our mark on the changes between like reactions (0.28 eV off, or about 100% of their mean size). On those molecules ωB97M-V (7%) and CCSD(T) (5%) met our marks. The highest step of one atom's removal didn't predict the measured activation energies of eight whole etches of Si and SiO₂, and missed our mark. Three of those, all by halogens or their atoms, had a stage for which no path to a stable product was found, and the other five were off by 0.8 eV on average (about 80%). These checks, and any counts of repeated searches, are from calculations in our DFT code, another code. The quickest 26 of 28 steps that were searched afresh in both codes had the same sort of outcome, though in one a search found only a part of the path. Their r²SCAN+rVV10 barriers and other energies differed by a mean 0.018 eV (under 2%), and by at most 0.05 eV but for two reaction energies (0.13 and 0.28 eV), whose searches probably found different products. The other 2 weren't compared.", "In a random 44 steps with a whole barrier, a harder search from another seed moved that by a mean 0.04 eV (3%), and lowered no highest saddle by over 0.05 eV, but in two it found only a barrier 0.3 or 0.5 eV (5 or 48%) higher. Of eight with a partial or stray path, it lowered one by 1.05 eV (75% of those barriers' mean). Of 11 with no barrier, it gave a saddle in one. ", "Energies are electronic ones, extrapolated to no smearing, with no zero-point, thermal or entropy terms and no spin–orbit coupling. They hold for this slab and coverage, and the slab's size wasn't varied for this case.", "A surface that earlier steps prepared may not be in its lowest form. ", "The earlier steps leave the group in a pit, where its neighbours' new atoms can press on it, and its leaving relieves that strain. "], "doubts": ["Some of these results are doubtful; see the notes after them."], "reacting_bonds": {"mechanism_searched": "The reacting Ge atom gains Br, and the Ge atom from which it parts gains H.", "site_and_mechanism": "directly", "bonds_to_form": ["Ge46–Br77", "Ge39–H78"], "bonds_to_break": ["Br77–H78", "Ge46–Ge39"]}, "outcome": "Two saddles were found on the path.", "values": [{"quantity": "barrier, with further reactions", "definition": "The energy of saddle 1 less that of the path's start. It's the path's largest rise from a minimum to a later saddle. It isn't that of the equation as written, since other bonds have changed too (in saddle 1, Ge39–Ge54 parted or parting).", "eV": {"r²SCAN+rVV10": 1.61, "HSE06-D3(BJ)": 1.74, "rev-vdW-DF2": 1.43, "RPBE": 1.71, "ωB97M-V on a cluster": 1.88}, "agreement": "The slab's 3 methods with dispersion span 0.31 eV, or 19% of r²SCAN+rVV10's value.", "zero_point_term_to_add_eV": {"r²SCAN+rVV10": -0.04}}, {"quantity": "saddle's energy from the gas, with further reactions", "definition": "The energy of saddle 1 less that of the reactants apart. It's negative where the saddle lies below the gas's level. It isn't that of the equation as written, since other bonds have changed too (in saddle 1, Ge39–Ge54 parted or parting).", "eV": {"r²SCAN+rVV10": 1.34, "HSE06-D3(BJ)": 1.42, "rev-vdW-DF2": 1.16, "RPBE": 1.83, "ωB97M-V on a cluster": 1.61}, "agreement": "The slab's 3 methods with dispersion agree on the sign, and span 0.26 eV, or 19% of r²SCAN+rVV10's value. RPBE, without dispersion, has the same sign as r²SCAN+rVV10.", "zero_point_term_to_add_eV": {"r²SCAN+rVV10": -0.02}}, {"quantity": "reverse barrier, with further reactions", "definition": "The energy of saddle 1 less that of the path's end. It's the largest such rise on the way back from the path's end. It isn't that of the equation as written, since other bonds have changed too (in saddle 1, Ge39–Ge54 parted or parting).", "eV": {"r²SCAN+rVV10": 1.04, "HSE06-D3(BJ)": 1.07, "rev-vdW-DF2": 0.88, "RPBE": 1.65, "ωB97M-V on a cluster": 1.38}, "agreement": "The slab's 3 methods with dispersion span 0.19 eV, or 18% of r²SCAN+rVV10's value.", "zero_point_term_to_add_eV": {"r²SCAN+rVV10": -0.05}}, {"quantity": "largest rise, with further reactions", "definition": "Each method's own largest rise from one state to a later one, between the reactants and the products, among the states that it calculated. In r²SCAN+rVV10 it's from the path's start to saddle 1. It isn't that of the equation as written, since other bonds have changed too (in saddle 1, Ge39–Ge54 parted or parting).", "eV": {"r²SCAN+rVV10": 1.61, "HSE06-D3(BJ)": 1.78, "rev-vdW-DF2": 1.43, "RPBE": 1.83, "ωB97M-V on a cluster": 1.88}, "agreement": "The slab's 3 methods with dispersion span 0.35 eV, or 22% of r²SCAN+rVV10's value.", "zero_point_term_to_add_eV": {"r²SCAN+rVV10": -0.04}}, {"quantity": "adsorption energy", "definition": "The energy of the path's start less that of the reactants apart. It's negative where the gas binds, before it reacts. Only places near the reacting sites were searched.", "eV": {"r²SCAN+rVV10": -0.26, "HSE06-D3(BJ)": -0.33, "rev-vdW-DF2": -0.27, "RPBE": 0.12, "ωB97M-V on a cluster": -0.27}, "agreement": "The slab's 3 methods with dispersion agree on the sign, and span 0.07 eV, or 27% of r²SCAN+rVV10's value. RPBE, without dispersion, has the opposite sign to r²SCAN+rVV10.", "zero_point_term_to_add_eV": {"r²SCAN+rVV10": 0.03}}, {"quantity": "reaction energy", "definition": "The energy of the products apart less that of the reactants apart. It's negative where the step releases energy. The surface after was relaxed from this path's end, and may not be in its lowest form.", "eV": {"HSE06-D3(BJ)": 1.01, "rev-vdW-DF2": 0.77, "RPBE": -0.13, "ωB97M-V on a cluster": 0.82}, "zero_point_term_to_add_eV": {"r²SCAN+rVV10": 0.02}}, {"quantity": "reaction energy to the lowest product found", "definition": "The same equation's energy, to the lowest product of a separate search over sites and conformers, which a learned potential proposed and DFT relaxed. No path to that product was calculated. This case's series take this value. Its route or site: directly. In it Ge39 is bonded to H78, Ge54, Ge48 and Ge30; H78 is bonded to Ge39.", "eV": {"r²SCAN+rVV10": -0.41, "HSE06-D3(BJ)": -0.16, "rev-vdW-DF2": -0.11, "RPBE": -1.08}, "agreement": "The slab's 3 methods with dispersion agree on the sign, and span 0.30 eV, or 73% of r²SCAN+rVV10's value. RPBE, without dispersion, has the same sign as r²SCAN+rVV10."}, {"quantity": "reaction energy before anything leaves", "definition": "The energy of the path's end less that of the reactants apart.", "eV": {"r²SCAN+rVV10": 0.31, "HSE06-D3(BJ)": 0.35, "rev-vdW-DF2": 0.28, "RPBE": 0.18, "ωB97M-V on a cluster": 0.23}, "agreement": "The slab's 3 methods with dispersion agree on the sign, and span 0.07 eV, or 23% of r²SCAN+rVV10's value. RPBE, without dispersion, has the same sign as r²SCAN+rVV10.", "zero_point_term_to_add_eV": {"r²SCAN+rVV10": 0.03}}, {"quantity": "desorption energy of what leaves", "definition": "The energy of the products apart less that of the path's end. It includes the surface's relaxation afterwards, and no barrier to it was searched for. In r²SCAN+rVV10 its surface after the step lies 1.16 eV above the lowest product found, so a better way to the gas may need up to that much less.", "eV": {"r²SCAN+rVV10": 0.44, "HSE06-D3(BJ)": 0.66, "rev-vdW-DF2": 0.48, "RPBE": -0.31, "ωB97M-V on a cluster": 0.59}, "agreement": "The slab's 3 methods with dispersion agree on the sign, and span 0.22 eV, or 50% of r²SCAN+rVV10's value. RPBE, without dispersion, has the opposite sign to r²SCAN+rVV10.", "zero_point_term_to_add_eV": {"r²SCAN+rVV10": -0.01}}], "notes": ["No rate is given, since the barrier or the vibrations that were calculated don't support one."], "states": {"about": "All of these are r²SCAN+rVV10's, unless a key names another method. An atom's number is its place in the cell, and a bonded neighbour is any atom within about 1.3 times the sum of the covalent radii, which at a saddle can be a mere contact. Energies count from the surface before the step, with any arriving gas far away. An imaginary wavenumber is from DFT's curvature along a direction that the optimiser's model gave, so its size is roughly a lower limit. Stiff vibrations are the harmonic ones above 1300 cm⁻¹, of the atoms around the reacting bonds alone. A slab's gap and edges are those of the whole thin slab at its k-points, surface states and underside included, so they aren't the material's own. Those points omit Γ, so they can overstate even the slab's gap, and serve only to compare states. Where a molecule has no bound empty level, its LUMO is a state of its box. The dipole is the whole cell's, and is positive where its positive end is on top. Bader's charges are left out where their basins were doubtful, and on a slab with covalent bonds between like atoms, where their signs can mislead. Hirshfeld's are on another scale, and are usually several times smaller. ", "in_order": [{"state": "the surface before the step", "is": "a minimum", "lengths_Å": {"Ge46–Ge39": 2.69}, "stiff_vibrations_per_cm": [2125, 2127], "bonded_neighbours_Å": {"Ge39": "Ge48 2.44, Ge54 2.44, Ge30 2.59, Ge46 2.69", "Ge46": "Br72 2.35, Br73 2.35, Br75 2.36, Ge39 2.69"}, "hirshfeld_charges_e": {"Ge39": 0.06, "Ge46": 0.24}, "gap_eV": {"r²SCAN+rVV10": 0.83, "HSE06-D3(BJ)": 1.2}, "band_edges_from_the_vacuum_eV": {"r²SCAN+rVV10": {"highest_filled": -5.43, "lowest_empty": -4.6}, "HSE06-D3(BJ)": {"highest_filled": -5.6, "lowest_empty": -4.4}}, "dipole_e_Å": -0.48}, {"state": "the arriving gas", "is": "a molecule of HBr", "lengths_Å": {"Br77–H78": 1.42}, "stiff_vibrations_per_cm": [2650], "bonded_neighbours_Å": {"Br77": "H78 1.42", "H78": "Br77 1.42"}, "hirshfeld_charges_e": {"Br77": -0.09, "H78": 0.09}, "homo_lumo_gap_eV": {"r²SCAN+rVV10": 6.77, "HSE06-D3(BJ)": 7.31}}, {"state": "the path's start", "is": "a minimum", "energy_eV": -0.26, "lengths_Å": {"Ge46–Br77": 4.4, "Ge39–H78": 4.35, "Br77–H78": 1.44, "Ge46–Ge39": 2.7}, "stiff_vibrations_per_cm": [2138, 2144, 2371], "bonded_neighbours_Å": {"Ge39": "Ge54 2.44, Ge48 2.44, Ge30 2.59, Ge46 2.70", "Ge46": "Br73 2.34, Br75 2.36, Br72 2.38, Ge39 2.70", "Br77": "H78 1.44", "H78": "Br77 1.44"}, "hirshfeld_charges_e": {"Ge39": 0.06, "Ge46": 0.24, "Br77": -0.06, "H78": 0.04}, "gap_eV": {"r²SCAN+rVV10": 0.78, "HSE06-D3(BJ)": 1.14}, "dipole_e_Å": -0.54}, {"state": "saddle 1", "is": "a saddle", "energy_eV": 1.34, "lengths_Å": {"Ge46–Br77": 3.22, "Ge39–H78": 1.76, "Br77–H78": 2.15, "Ge46–Ge39": 2.67}, "angles_deg": {"H78–Br77–Ge46": 62, "Ge39–Ge46–Br77": 71, "Br77–H78–Ge39": 124, "Ge46–Ge39–H78": 80}, "imaginary_wavenumber_per_cm": 317, "stiff_vibrations_per_cm": [1391, 2142, 2156], "bonded_neighbours_Å": {"Ge39": "H78 1.76, Ge48 2.47, Ge46 2.67, Ge30 2.72, Ge54 2.95", "Ge46": "Br73 2.33, Br72 2.33, Br75 2.38, Ge39 2.67", "Br77": "none", "H78": "Ge54 1.73, Ge39 1.76"}, "hirshfeld_charges_e": {"Ge39": 0.12, "Ge46": 0.25, "Br77": -0.2, "H78": -0.05}, "gap_eV": {"r²SCAN+rVV10": 0.58, "HSE06-D3(BJ)": 0.93}, "dipole_e_Å": -0.76, "other_bonds_since_the_reactants": "Ge54–H78 formed"}, {"state": "intermediate 1", "is": "a minimum", "energy_eV": 1.1, "lengths_Å": {"Ge46–Br77": 2.72, "Ge39–H78": 1.73, "Br77–H78": 2.86, "Ge46–Ge39": 2.68}, "other_bonds_since_the_reactants": "Ge54–H78 formed, and Ge39–Ge54 parted"}, {"state": "saddle 2", "is": "a saddle", "energy_eV": 1.31, "lengths_Å": {"Ge46–Br77": 2.47, "Ge39–H78": 1.78, "Br77–H78": 2.88, "Ge46–Ge39": 3.23}, "angles_deg": {"H78–Br77–Ge46": 76, "Ge39–Ge46–Br77": 79, "Br77–H78–Ge39": 102, "Ge46–Ge39–H78": 77}, "stiff_vibrations_per_cm": [1785, 2095, 2149], "bonded_neighbours_Å": {"Ge39": "H78 1.78, Ge48 2.46, Ge30 2.61", "Ge46": "Br72 2.32, Br73 2.33, Br75 2.43, Br77 2.47", "Br77": "Ge46 2.47", "H78": "Ge54 1.61, Ge39 1.78"}, "hirshfeld_charges_e": {"Ge39": 0.1, "Ge46": 0.28, "Br77": -0.08, "H78": -0.09}, "gap_eV": {"r²SCAN+rVV10": 0.31, "HSE06-D3(BJ)": 0.57}, "dipole_e_Å": -0.63, "other_bonds_since_the_reactants": "Ge54–H78 formed, and Ge39–Ge54 parted"}, {"state": "the path's end", "is": "a minimum", "energy_eV": 0.31, "lengths_Å": {"Ge46–Br77": 2.28, "Ge39–H78": 1.81, "Br77–H78": 5.0, "Ge46–Ge39": 4.74}, "stiff_vibrations_per_cm": [1566, 2059, 2110], "bonded_neighbours_Å": {"Ge39": "H78 1.81, Ge48 2.50, Ge30 2.52, Ge54 2.88", "Ge46": "Br73 2.28, Br77 2.28, Br72 2.28, Br75 2.28", "Br77": "Ge46 2.28", "H78": "Ge54 1.64, Ge39 1.81"}, "hirshfeld_charges_e": {"Ge39": 0.05, "Ge46": 0.32, "Br77": -0.05, "H78": -0.07}, "gap_eV": {"r²SCAN+rVV10": 0.84, "HSE06-D3(BJ)": 1.33}, "dipole_e_Å": 0.03, "other_bonds_since_the_reactants": "Ge54–H78 formed"}, {"state": "the surface after the step", "is": "a minimum", "lengths_Å": {"Ge39–H78": 1.8}, "stiff_vibrations_per_cm": [1553, 2038, 2093], "bonded_neighbours_Å": {"Ge39": "H78 1.80, Ge48 2.50, Ge30 2.52, Ge54 2.87", "H78": "Ge54 1.64, Ge39 1.80"}, "hirshfeld_charges_e": {"Ge39": 0.06, "H78": -0.07}, "gap_eV": {"r²SCAN+rVV10": 1.45, "HSE06-D3(BJ)": 1.8}, "band_edges_from_the_vacuum_eV": {"r²SCAN+rVV10": {"highest_filled": -4.65, "lowest_empty": -3.2}, "HSE06-D3(BJ)": {"highest_filled": -4.83, "lowest_empty": -3.04}}, "dipole_e_Å": 0.05, "other_bonds_since_the_reactants": "Ge54–H78 formed"}, {"state": "the leaving gas", "is": "a molecule of GeBr₄", "lengths_Å": {"Ge46–Br77": 2.28}, "bonded_neighbours_Å": {"Ge46": "Br72 2.28, Br77 2.28, Br75 2.28, Br73 2.28", "Br77": "Ge46 2.28"}, "hirshfeld_charges_e": {"Ge46": 0.31, "Br77": -0.08}, "homo_lumo_gap_eV": {"r²SCAN+rVV10": 3.99, "HSE06-D3(BJ)": 4.89}}]}, "structures": {"about": "Positions in Å of the reacting groups and the atoms that hold them, with the vacuum along +z. The minima and saddles are r²SCAN+rVV10's. The slab is periodic in its plane, so two bonded atoms may be printed a cell apart.", "the path's start": "Ge30 4.00 4.70 11.80; Ge39 4.01 4.47 14.38; Ge46 4.02 5.97 16.63; Ge48 6.09 3.30 14.90; Ge54 1.92 3.31 14.88; Br72 2.21 5.36 18.04; Br73 5.89 5.43 17.94; Br75 3.95 8.29 17.05; Br77 3.89 1.96 18.43; H78 3.27 3.26 18.49", "saddle 1": "Ge30 3.98 4.68 11.82; Ge39 4.17 4.64 14.53; Ge46 3.97 5.74 16.95; Ge48 6.23 3.36 14.97; Ge54 1.65 3.17 14.98; Br72 2.01 5.42 18.17; Br73 5.88 5.47 18.25; Br75 3.96 8.12 17.01; Br77 4.01 2.53 17.25; H78 3.33 3.35 15.38", "saddle 2": "Ge30 4.01 4.67 11.83; Ge39 4.23 4.97 14.41; Ge46 3.99 5.32 17.62; Ge48 6.13 3.47 14.85; Ge54 1.52 3.12 14.99; Br72 1.77 5.66 18.21; Br73 5.34 5.22 19.51; Br75 4.65 7.61 17.10; Br77 3.94 2.86 17.43; H78 2.99 3.76 14.86", "the path's end": "Ge30 4.03 4.65 11.73; Ge39 3.96 5.02 14.22; Ge46 4.02 5.67 18.92; Ge48 5.92 3.57 14.82; Ge54 1.80 3.22 14.86; Br72 2.13 6.37 17.84; Br73 4.04 6.48 21.05; Br75 5.84 6.45 17.78; Br77 4.07 3.39 18.97; H78 3.21 3.38 14.04"}, "notes_on_the_results": {"doubts": ["By intermediate 1, Ge39–Ge54 parted too. The equation doesn't show that, and the energies include it.", "Another proposed path, which might be lower, came to nothing in DFT. It reacted in another way first.", "One of the potential's lowest adsorbed complexes reacted as DFT relaxed it, by this step or another, so there may be a way with no barrier.", "The surface after the step has H78 on the far side of Ge39 from the bond that parted. "]}, "run_times": ["search for the lowest product with the learned potential PET-MAD and D3(BJ), 3 runs (74 to 78 atoms): 101 to 161 s each on 16 vCPUs (AMD EPYC, Intel Xeon).", "relaxations with the learned potential PET-MAD and D3(BJ) (76 atoms): 105 s on 8 vCPUs (Intel Xeon).", "search for the step's paths with the learned potential PET-MAD and D3(BJ) (78 atoms): 3,190 s on 16 vCPUs (AMD EPYC).", "starts for a second search with the learned potential PET-MAD and D3(BJ) (78 atoms): 88 s on 8 vCPUs (Intel Xeon).", "searches for saddles and their ends with a learned potential, and not DFT (78 atoms): 28 s on one shared H100.", "single points on a second search's paths with the learned potential PET-MAD and D3(BJ) (78 atoms): 86 s on 4 vCPUs (AMD EPYC).", "first guesses at the step's saddles with the learned potential PET-MAD and D3(BJ) (78 atoms): 106 s on 16 vCPUs (Intel Xeon).", "relaxations with a learned potential, and not DFT (73 atoms): 13 s on one shared H100.", "checks of the proposed structures with the learned potential PET-MAD and D3(BJ) (78 atoms): 32 s on 8 vCPUs (Intel Xeon).", "single points of a molecule or a capped cluster in HSE06-D3(BJ), ωB97M-V, r²SCAN+rVV10, in a triple-zeta basis, in PySCF, 2 runs (20 to 23 atoms): 190 to 373 s each on 16 vCPUs (AMD EPYC).", "single points of a molecule or a capped cluster in HSE06-D3(BJ), ωB97M-V, r²SCAN+rVV10, in a triple-zeta basis, in PySCF, 2 runs (2 to 5 atoms): 10 to 79 s each on 8 vCPUs (AMD EPYC, Intel Xeon).", "single points of a molecule or a capped cluster in HSE06-D3(BJ), ωB97M-V, r²SCAN+rVV10, in a triple-zeta basis, in PySCF, 4 runs (25 atoms): 309 to 522 s each on 32 vCPUs (AMD EPYC)."]}